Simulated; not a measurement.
{"formula": "La5Cu4GaAl15", "space_group": "I4mm", "property": "optical response and colour of a metal", "method": {"name": "r²SCAN", "program": "dft", "known_error": "In our tests on 21 metals, its reflectance near 633 nm missed the measured one by 4 percentage points in the median, but by 19 to 28 in copper, TiN and AuAl₂, and in an earlier test by 38 in VN."}, "notes": ["The spectrum is that of independent particles, without local fields or spin–orbit coupling. The free electrons' damping isn't calculated, but taken as 0.1 eV. The transitions between bands are smeared by 0.1 eV, and their lifetimes, which would smooth peaks and dips, are left out.", "A reflectance is a flat surface's at normal incidence, and the colour is that of its mirror reflection in daylight. They and ε are means over polarisations. The film is free-standing and has that mean ε, and the sunlight is AM1.5G. The sphere is far smaller than the wavelength, and a value for a range is a mean over photon energy.", "r²SCAN misplaces the f levels of La, so the transitions from or to them are unreliable.", "The lowest plasmon is taken as the first energy at which ε₁ rises through zero with an ε₂ under 2, or under 5 if that zero is sharp. The strongest peak of energy loss can lie far higher. Over 8 eV ε₁ often grazes zero, so the plasmon can be many eV wide, and another zero could have counted. Its energy hasn't been tested against measurement."], "values": {"unscreened_plasma_energy_of_free_electrons_eV": 3.16, "least_unscreened_plasma_energy_over_polarisations_eV": 1.84, "polarisation_of_plasmon_and_onset": "across c", "lowest_plasmon_eV": 13.56, "interband_onset_eV": null, "reflectance_percent": {"450 nm": 57, "550 nm": 58, "633 nm": 60, "650 nm": 60}, "permittivity_at_633_nm": {"ε1": -3.1, "ε2": 26}, "interband_ε2": {"0.5 eV": 74, "0.75 eV": 64, "1 eV": 45, "1.25 eV": 34, "1.5 eV": 29, "2 eV": 25, "3 eV": 18, "5 eV": 8.5}, "plasmonic_quality_−ε1/ε2_at_633_nm": 0.12, "colour_CIELAB": {"L*": 81, "a*": 1, "b*": 1, "C*": 2}, "sunlight_absorbed_by_an_opaque_piece_percent": 38, "daylight_through_a_10_nm_film_percent": 19, "width_of_hyperbolic_range_eV": 0.0, "absorption_of_a_small_sphere_in_water_um2_per_um3": {"400 to 700 nm": 12, "700 to 1350 nm": 4.4}, "mean_interband_ε2_from_800_to_2500_nm": 47}, "structure": {"cell": {"a": 4.295, "c": 53.622}, "sites": [["La", "2a", 0, 0, 0], ["La", "2a", 0, 0, 0.1977], ["La", "2a", 0, 0, 0.3982], ["La", "2a", 0, 0, 0.5985], ["La", "2a", 0, 0, 0.797], ["Cu", "2a", 0, 0, 0.1251], ["Cu", "2a", 0, 0, 0.3233], ["Cu", "2a", 0, 0, 0.5255], ["Cu", "2a", 0, 0, 0.7242], ["Ga", "2a", 0, 0, 0.9225], ["Al", "2a", 0, 0, 0.0799], ["Al", "2a", 0, 0, 0.278], ["Al", "2a", 0, 0, 0.4804], ["Al", "2a", 0, 0, 0.679], ["Al", "2a", 0, 0, 0.8757], ["Al", "4b", 0, 0.5, 0.0488], ["Al", "4b", 0, 0.5, 0.148], ["Al", "4b", 0, 0.5, 0.247], ["Al", "4b", 0, 0.5, 0.3463], ["Al", "4b", 0, 0.5, 0.4502]], "relaxed_in": "r²SCAN", "starting_structure": "a guess, made by putting other elements into another crystal's structure, and relaxing or resizing it with learned potentials"}, "ground_state": {"method": "r²SCAN", "program": "dft", "energy_above_hull_meV_per_atom": 0, "magnetic_order": "none"}, "notes_on_the_results": {"notes": ["The free electrons' plasma energy is 3.16 eV (3.6 across c and 1.8 along c). The plasmon is given for light polarised across c, where the crystal conducts best. That polarisation's ε₁ first rises through zero at 0.66 eV, but with an ε₂ of 59 that is too damped to count as a plasmon. The lowest zero that is sharp, or has little loss, is the plasmon at 13.56 eV.", "For light polarised across c, the ε₂ of the transitions between bands is already over 1 at 0.3 eV, the lowest energy that is looked at, so no onset is given. A clear window, in which it stays under 1 just above the plasmon, is looked for only where the plasmon lies under 5 eV.", "At 633 nm, depending on the polarisation, it reflects 62% across c and 55% along c, a contrast of 8 points by the unrounded values.", "The absorption of a small sphere of it in water has no strong, clear peak between 0.5 and 5 eV, but rises to 60 μm² per μm³ by 5 eV. The sphere's plasmon needs ε₁ near −3.5 and a small ε₂.", "From 1.25 eV to 1.76 eV, ε₁ is negative for one polarisation and positive for another, and that is the widest of several such stretches. But to count as hyperbolic it has to be larger in size than ε₂ in both, and no such range is 0.05 eV wide. Within that stretch it comes nearest at 1.52 eV, where ε is 3.9 + 32i across c and −3.6 + 24i along c."]}, "run_times": {"this_property": ["r²SCAN single point with independent-particle optics (25 atoms, 121 k-points, 298 bands, k·p interpolation between the k-points): 96 s on 16 vCPUs (AMD EPYC)."]}}